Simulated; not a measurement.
{"formula": "LaAgTe2", "space_group": "P2_1/c", "property": "infrared spectrum", "method": {"name": "r²SCAN+rVV10, from the harmonic vibrations at Γ and the Born charges, with the response to a field in r²SCAN", "program": "dft", "known_error": "In our tests of r²SCAN on 200 measured infrared and Raman lines of 41 crystals, half of the frequencies were within 1.6% and nine in ten within 7%, soft ones worst, but no intensity was compared with a measurement."}, "notes": ["By symmetry, the optical modes are 12Ag + 12Bg, seen in Raman spectra alone; and 11Au + 10Bu, seen in infrared spectra alone.", "Only a few kinds of bond are examined in naming a mode's motion, so it may also stretch others.", "The lines are at their harmonic, transverse frequencies. Stability away from Γ wasn't calculated. Intensities are areas, averaged over directions and for a mole of the formula as it's written. A relative one has the largest as 100, and is null where symmetry forbids the line. Brackets give the direction of the field that is absorbed. Only the main shares of the kinetic energy are given.", "The values leave out spin–orbit coupling.", "The remaining notes are on the crystal's structure and ground state.", "r²SCAN+rVV10 puts Cu's and Ag's filled d levels too high, so such a compound's gap is typically 0.6 to 1.1 eV too narrow, and can close.", "With spin–orbit coupling a gap in r²SCAN+rVV10 is usually too narrow, so it needn't be nearer the real one than the gap without."], "structure": {"cell": {"a": 7.352, "b": 8.204, "c": 7.942, "beta": 96.54}, "sites": [["Ag", "4e", 0.066, 0.1635, 0.0402], ["La", "4e", 0.3036, 0.5429, 0.2008], ["Te", "4e", 0.1125, 0.6023, 0.7891], ["Te", "4e", 0.4302, 0.225, 0.9986]], "relaxed_in": "r²SCAN+rVV10", "starting_structure": "a calculated one from the Alexandria database"}, "values": {"infrared_active_lines": 21, "strongest_line_cm-1": 122, "its_intensity_km_per_mol": 182, "total_intensity_km_per_mol": 755, "highest_polar_longitudinal_frequency_cm-1": 161, "lines": [{"frequency_cm-1": 40, "symmetry": "Au (∥ b)", "relative_intensity": 0, "raman_active": false, "kinetic_energy": "Ag 54%, Te 35%"}, {"frequency_cm-1": 42, "symmetry": "Ag", "relative_intensity": null, "raman_active": true, "kinetic_energy": "Ag 59%, Te 37%"}, {"frequency_cm-1": 50, "symmetry": "Bg", "relative_intensity": null, "raman_active": true, "kinetic_energy": "Te 38%, Ag 33%, La 29%"}, {"frequency_cm-1": 52, "symmetry": "Bg", "relative_intensity": null, "raman_active": true, "kinetic_energy": "Ag 51%, Te 30%, La 19%"}, {"frequency_cm-1": 54, "symmetry": "Bu (⊥ b)", "relative_intensity": 5, "raman_active": false, "kinetic_energy": "Ag 47%, Te 40%"}, {"frequency_cm-1": 57, "symmetry": "Bu (⊥ b)", "relative_intensity": 0, "raman_active": false, "kinetic_energy": "Ag 71%, Te 18%"}, {"frequency_cm-1": 57, "symmetry": "Au (∥ b)", "relative_intensity": 1, "raman_active": false, "kinetic_energy": "Ag 39%, Te 34%, La 27%"}, {"frequency_cm-1": 60, "symmetry": "Au (∥ b)", "relative_intensity": 0, "raman_active": false, "kinetic_energy": "Ag 51%, Te 41%"}, {"frequency_cm-1": 62, "symmetry": "Ag", "relative_intensity": null, "raman_active": true, "kinetic_energy": "La 35%, Te 35%, Ag 29%"}, {"frequency_cm-1": 66, "symmetry": "Ag", "relative_intensity": null, "raman_active": true, "kinetic_energy": "Ag 43%, Te 31%, La 26%"}, {"frequency_cm-1": 70, "symmetry": "Bg", "relative_intensity": null, "raman_active": true, "kinetic_energy": "Ag 42%, La 31%, Te 27%"}, {"frequency_cm-1": 71, "symmetry": "Au (∥ b)", "relative_intensity": 4, "raman_active": false, "kinetic_energy": "La 61%, Ag 20%, Te 19%"}, {"frequency_cm-1": 71, "symmetry": "Ag", "relative_intensity": null, "raman_active": true, "kinetic_energy": "Te 50%, Ag 33%, La 17%"}, {"frequency_cm-1": 76, "symmetry": "Bg", "relative_intensity": null, "raman_active": true, "kinetic_energy": "La 54%, Te 32%"}, {"frequency_cm-1": 77, "symmetry": "Bu (⊥ b)", "relative_intensity": 16, "raman_active": false, "kinetic_energy": "Te 37%, Ag 32%, La 31%"}, {"frequency_cm-1": 78, "symmetry": "Ag", "relative_intensity": null, "raman_active": true, "kinetic_energy": "La 45%, Te 37%, Ag 18%"}, {"frequency_cm-1": 81, "symmetry": "Bg", "relative_intensity": null, "raman_active": true, "kinetic_energy": "Ag 51%, Te 42%"}, {"frequency_cm-1": 89, "symmetry": "Ag", "relative_intensity": null, "raman_active": true, "kinetic_energy": "Te 93%"}, {"frequency_cm-1": 90, "symmetry": "Au (∥ b)", "relative_intensity": 5, "raman_active": false, "kinetic_energy": "Te 55%, La 26%, Ag 19%"}, {"frequency_cm-1": 91, "symmetry": "Bu (⊥ b)", "relative_intensity": 1, "raman_active": false, "kinetic_energy": "Te 98%"}, {"frequency_cm-1": 93, "symmetry": "Au (∥ b)", "relative_intensity": 6, "raman_active": false, "kinetic_energy": "La 52%, Te 43%"}, {"frequency_cm-1": 102, "symmetry": "Ag", "relative_intensity": null, "raman_active": true, "kinetic_energy": "La 61%, Te 31%"}, {"frequency_cm-1": 104, "symmetry": "Ag", "relative_intensity": null, "raman_active": true, "kinetic_energy": "Te 70%, La 20%"}, {"frequency_cm-1": 107, "symmetry": "Bu (⊥ b)", "relative_intensity": 39, "raman_active": false, "kinetic_energy": "Te 53%, La 26%, Ag 21%"}, {"frequency_cm-1": 108, "symmetry": "Bg", "relative_intensity": null, "raman_active": true, "kinetic_energy": "La 53%, Te 36%"}, {"frequency_cm-1": 116, "symmetry": "Bu (⊥ b)", "relative_intensity": 57, "raman_active": false, "kinetic_energy": "Te 56%, Ag 31%", "motion": "stretches Ag–Te"}, {"frequency_cm-1": 117, "symmetry": "Bg", "relative_intensity": null, "raman_active": true, "kinetic_energy": "Te 54%, La 38%"}, {"frequency_cm-1": 119, "symmetry": "Ag", "relative_intensity": null, "raman_active": true, "kinetic_energy": "La 41%, Te 38%, Ag 21%"}, {"frequency_cm-1": 120, "symmetry": "Bg", "relative_intensity": null, "raman_active": true, "kinetic_energy": "Te 70%, La 15%"}, {"frequency_cm-1": 121, "symmetry": "Au (∥ b)", "relative_intensity": 56, "raman_active": false, "kinetic_energy": "Te 67%, Ag 19%", "motion": "stretches Ag–Te"}, {"frequency_cm-1": 122, "symmetry": "Bu (⊥ b)", "relative_intensity": 100, "raman_active": false, "kinetic_energy": "La 53%, Te 47%"}, {"frequency_cm-1": 122, "symmetry": "Au (∥ b)", "relative_intensity": 48, "raman_active": false, "kinetic_energy": "Te 56%, La 35%"}, {"frequency_cm-1": 128, "symmetry": "Bg", "relative_intensity": null, "raman_active": true, "kinetic_energy": "Te 90%", "motion": "stretches Ag–Te"}, {"frequency_cm-1": 128, "symmetry": "Bu (⊥ b)", "relative_intensity": 3, "raman_active": false, "kinetic_energy": "La 76%, Te 16%"}, {"frequency_cm-1": 129, "symmetry": "Au (∥ b)", "relative_intensity": 24, "raman_active": false, "kinetic_energy": "Te 77%"}, {"frequency_cm-1": 130, "symmetry": "Ag", "relative_intensity": null, "raman_active": true, "kinetic_energy": "Te 61%, La 34%"}, {"frequency_cm-1": 131, "symmetry": "Au (∥ b)", "relative_intensity": 8, "raman_active": false, "kinetic_energy": "Te 66%, Ag 18%, La 16%", "motion": "stretches Ag–Te"}, {"frequency_cm-1": 132, "symmetry": "Bg", "relative_intensity": null, "raman_active": true, "kinetic_energy": "Te 63%, La 33%"}, {"frequency_cm-1": 135, "symmetry": "Bu (⊥ b)", "relative_intensity": 26, "raman_active": false, "kinetic_energy": "Te 69%, La 18%", "motion": "stretches Ag–Te"}, {"frequency_cm-1": 136, "symmetry": "Ag", "relative_intensity": null, "raman_active": true, "kinetic_energy": "Te 55%, Ag 37%", "motion": "stretches Ag–Te"}, {"frequency_cm-1": 141, "symmetry": "Bg", "relative_intensity": null, "raman_active": true, "kinetic_energy": "Te 59%, Ag 30%", "motion": "stretches Ag–Te"}, {"frequency_cm-1": 146, "symmetry": "Au (∥ b)", "relative_intensity": 0, "raman_active": false, "kinetic_energy": "Te 58%, Ag 36%", "motion": "stretches Ag–Te"}, {"frequency_cm-1": 146, "symmetry": "Bg", "relative_intensity": null, "raman_active": true, "kinetic_energy": "Te 58%, Ag 37%", "motion": "stretches Ag–Te"}, {"frequency_cm-1": 147, "symmetry": "Bu (⊥ b)", "relative_intensity": 13, "raman_active": false, "kinetic_energy": "Te 64%, Ag 33%", "motion": "stretches Ag–Te"}, {"frequency_cm-1": 148, "symmetry": "Ag", "relative_intensity": null, "raman_active": true, "kinetic_energy": "Te 61%, Ag 35%", "motion": "stretches Ag–Te"}]}, "ground_state": {"method": "r²SCAN+rVV10", "program": "dft", "energy_above_hull_meV_per_atom": 6, "magnetic_order": "none"}, "notes_on_the_results": {"notes": ["The Born charges, as means over directions and each element's atoms, are 0.94 for Ag, 4.34 for La and −2.64 for Te. A line's dipole needn't follow from the mean Born charges, since their principal values run from −3.13 to −1.83 for Te."]}, "run_times": {"this_property": ["r²SCAN+rVV10 finite-difference Γ-point phonons with their ground state (16 atoms, 54 k-points): 8.6 min on 16 vCPUs (Intel Xeon).", "r²SCAN DFPT permittivity and Born charges with their ground state (16 atoms, 54 k-points, 160-point k-mesh for the density and further k-points of its own for the field's response): 6.2 min on 16 vCPUs (Intel Xeon).", "Together these used 4.0 vCPU-hours."]}}